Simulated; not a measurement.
{"reaction": "[Ru(OH)₃(H₂O)₃]⁺ + e⁻ ⇌ [Ru(OH)₃(H₂O)₃]", "what": "Reduction of Ru(IV) with only water's ligands, at a net charge of +1, to Ru(III), with no proton", "about": "An equilibrium in water at 25 °C and infinite dilution, of the sort that decides what wet etches, cleans and polishes dissolve and keep in solution. A complex here has one central atom, and is given in its lowest form found, with whatever number of bound waters that has. Ions and ligands are crossed to fill series, so many of these species would really precipitate, polymerise or react further, or form too slowly to be seen, and none of that is considered.", "series": ["Reduction of M(IV) with only water's ligands, at a net charge of +1, to M(III), with no proton", "Reduction of Ru(IV) with only water's ligands, at a net charge of q, to Ru(III), with no proton"], "method": {"solvent": "There are two models of the water, both inside a continuum. The fuller one gives each solute 12 explicit outer waters, beyond any that are bound to its centre. The other has no outer waters. The continuum has no hydrogen bonds, and hydrates small or highly charged ions too weakly, so without outer waters a reaction that neutralises charge is often too favourable by many powers of ten.", "structures": "The learned potential OrbMol-v2, with a cheap continuum and corrections from DFT, searched the number of bound waters, the donors, the protons' places, the shape and the conformation. The lowest forms were then relaxed in B3LYP-D4 by PySCF, in C-PCM water with SMD's radii, with def2-SVP on H to F, def2-TZVP on heavier atoms (less the main groups' f functions), and diffuse functions on N, chalcogens and halogens. They were ranked by their free energy in ωB97M-V, the main method, less 8 kJ/mol for each bound water, which is our estimate of its gain from outer waters. The lowest was given outer waters, as were any close second and any likely form with one or two more bound waters, which may last only among outer ones. The lowest of those was then taken, by that method and the potential's vibrations, or by DFT's own where those were in doubt. It's used in every method. The model with no outer waters uses the form from which that cluster was begun, which needn't be its own lowest. Except under its clusters, a species is described below as it is with no outer waters.", "outer_waters": "The learned potential searched about 250 arrangements of the outer waters on that form, and B3LYP-D4 relaxed the whole of the likeliest cluster in which the solute keeps its protons and ligands. Its vibrations are from one-sided differences of DFT's forces, less the potential's estimate of their anharmonic error. A solute X has the chemical potential of X(H₂O)₁₂, less that of (H₂O)₁₂ at a twelfth of the liquid's concentration. One minimum so stands for the liquid's many arrangements. Bound waters may come off as it relaxes, which leaves more than 12 outer ones, and those further ones are subtracted at water's own chemical potential. The solute's conformation isn't searched again among the waters, so it may keep an inner hydrogen bond that they would really open. A free ligand, or an ion with only water's ligands, usually has the mean of two or three independent searches. Any CCSD(T) value with outer waters is ωB97M-V's, plus what CCSD(T) changes in the reaction without them, in which each proton is for this counted as H₃O⁺ less H₂O. There is none if a species has another form among the waters.", "free_energies": "All methods share the terms for nuclear motion: a rigid rotor with B3LYP-D4's unscaled harmonic vibrations, from differences of its forces, with Grimme's free-rotor entropy for modes under about 100 cm⁻¹. Small imaginary wavenumbers, which waters' nearly free turns often give, count as real. The terms include the spin's multiplicity and the symmetry number, which for a complex and its clusters is that of its donors on the nearest ideal polyhedron, halved if it's chiral and its ligand isn't. A linear complex has the whole molecule's, if that is larger. Other forms, conformers and orbital degeneracy aren't counted. Solutes are at 1 mol/L, and water is the pure liquid.", "energies": "Final energies are single points by PySCF, in the def2-TZVPD basis with density fitting, in SMD's continuum of water at 25 °C, with SMD18's radii for Br and I and at least 2 Å for each metal. Elements past Kr have def2's scalar-relativistic core potentials, and there is no other relativity, no spin–orbit coupling and no counterpoise correction. The second continuum is C-PCM, with 1.2 times the van der Waals radii (1.32 Å for H, and at least 2.4 Å for metals) and no surface tensions. The values in a vacuum are on the same structures. There most ions with two or more negative charges don't bind their last electrons, which only the basis holds in. Open shells are unrestricted. Several fillings of the centre's open shell were tried where its levels lie close. ", "water": "With outer waters, a water molecule's chemical potential is the step from (H₂O)₁₂ to (H₂O)₁₃, by the means of about 16 searches of each. Without them, it's that of one molecule in the continuum, at 55.34 mol/L.", "protons": "With outer waters, the proton's chemical potential is calculated, as the step from (H₂O)₁₂ to H⁺(H₂O)₁₂. Without them it isn't calculated: its hydration free energy is −1112.5 kJ/mol, which Tissandier and colleagues derived from measurements (as given by Kelly, Cramer and Truhlar, J. Phys. Chem. B 111, 408).", "electrons": "The electron is at the standard hydrogen electrode, with H₂ gas at 1 bar calculated in the same method.", "properties": "Charges, spins and Wiberg's bond orders are of ωB97M-V's orbitals in SMD, in intrinsic atomic orbitals that are built on the free atoms' Hartree–Fock orbitals. The frontier levels are that calculation's too, where the lowest empty one is often a diffuse state, and the dipole is about the centre of mass.", "tests": "Of 464 species that were searched again with twice the starts, 13 came out over 14 kJ/mol lower with outer waters, which is 2.5 powers of ten in a constant, and 13 as much higher. The largest fall was 25 kJ/mol. Of 925 searches of outer waters on ions that had several, 1 ended over 25 kJ/mol above their middle one, or the lower of two. Such a stray is left out, but wouldn't be noticed in a complex with a ligand, which nearly always has only one. In 189 reactions with no outer waters, ωB97M-V/def2-QZVPPD was 2.9 kJ/mol from the main method on average (4.2% of their free energies' mean size). In 189 reactions with no outer waters, ωB97M-V by Psi4 was 0.9 kJ/mol from the main method on average (1.3% of their free energies' mean size).", "runs": "The runs below include those on rival forms, whose warnings needn't apply to the forms that are used."}, "results": [{"model": "with 12 outer waters", "equation": "[Ru(OH)₃(H₂O)₃]⁺ + e⁻ ⇌ [Ru(OH)₃(H₂O)₃]", "known_error": "Against 76 potentials that were measured, or follow from measured constants, ωB97M-V's values with 12 outer waters were 0.20 V off on average (34% of their mean size), with a mean error of +0.12. The other methods' average misses were: PBE0-D3(BJ) 0.19, r²SCAN-D4 0.31, CCSD(T) 0.08 (on 12). Between like-charged cases that differ only in the ion or the ligand, the 104 changes were off by 35% of their measured mean size, and 96% of the 83 of 0.2 V or more had the right sign. Within one oxidation state, the 46 changes were off by 14% of their measured mean size, and 100% of the 35 of 0.2 V or more had the right sign. The check of ωB97M-V, whose marks were 0.3 V, 50% and 85%, was passed. For the 4 with this case's charges, the mean error was +0.19. For the 47 with only water's ligands, the mean error was +0.14, with a standard deviation of 0.27. Too few have this ion to give an error for those.", "scatter": "Independent searches of one solute's outer waters scatter by about 6 kJ/mol, which here is a standard deviation of about 0.05 in the value.", "standard potential against the hydrogen electrode, in V": {"ωB97M-V": 0.65, "PBE0-D3(BJ)": 0.45, "r²SCAN-D4": 0.06}, "agreement": "The 3 methods agree in sign, and span 0.59, or 91% of ωB97M-V's value. They share the structures and the model of the water, whose errors aren't in that spread."}, {"model": "with no outer waters", "equation": "[Ru(OH)₃(H₂O)₃]⁺ + e⁻ ⇌ [Ru(OH)₃(H₂O)₃]", "known_error": "Against 76 potentials that were measured, or follow from measured constants, ωB97M-V's values with no outer waters were 0.47 V off on average (83% of their mean size), with a mean error of +0.43. The other methods' average misses were: PBE0-D3(BJ) 0.36, r²SCAN-D4 0.27, LC-ωPBE-D3(BJ) 0.44, CCSD(T) 0.29 (on 12). Between like-charged cases that differ only in the ion or the ligand, the 104 changes were off by 29% of their measured mean size, and 99% of the 83 of 0.2 V or more had the right sign. Within one oxidation state, the 46 changes were off by 18% of their measured mean size, and 100% of the 35 of 0.2 V or more had the right sign. The check of ωB97M-V, whose marks were 0.3 V, 50% and 85%, was missed. For the 4 with this case's charges, the mean error was +0.48. For the 47 with only water's ligands, the mean error was +0.43, with a standard deviation of 0.37. Too few have this ion to give an error for those.", "standard potential against the hydrogen electrode, in V": {"ωB97M-V": 0.74, "PBE0-D3(BJ)": 0.31, "r²SCAN-D4": -0.06, "LC-ωPBE-D3(BJ)": 0.5}, "agreement": "The 4 methods differ in sign, and span 0.80, or 108% of ωB97M-V's value. They share the structures and the model of the water, whose errors aren't in that spread.", "in_another_continuum": {"ωB97M-V in C-PCM": 0.77}}], "free_energy's_parts_kJ_per_mol, with H₂ as the reductant": {"ωB97M-V energy in a vacuum": 879.8, "ωB97M-V SMD solvation": 190.5, "the protons' cited hydration": -1112.5, "B3LYP-D4 nuclear motion, with spin and symmetry": -29.0, "total with no outer waters": -71.2, "ωB97M-V change to the model with outer waters": 8.2, "total with 12 outer waters": -63.0}, "species": [{"species": "[Ru(OH)₃(H₂O)₃]⁺", "spin": "triplet", "spins_tried": ["triplet", "singlet"], "ωB97M-V_⟨S²⟩": 2.009, "coordination_number": 6, "shape": "octahedral", "opposite_each_other": ["H₂O and OH", "H₂O and OH", "H₂O and OH"], "bonds_to_the_centre": [{"donor": "OH", "B3LYP-D4_lengths_Å": [1.884, 1.901, 1.92], "ωB97M-V_bond_orders": [0.82, 0.82, 0.74]}, {"donor": "H₂O", "B3LYP-D4_lengths_Å": [2.131, 2.136, 2.152], "ωB97M-V_bond_orders": [0.26, 0.26, 0.26]}], "ωB97M-V_charges_e": {"Ru": 1.66, "H₂O, on average": 0.18, "OH, on average": -0.41}, "ωB97M-V_spin_on_the_centre": 1.59, "most_positive_proton": {"on": "O", "ωB97M-V_charge_e": 0.447, "B3LYP-D4_bond_length_Å": 0.973}, "ωB97M-V_levels_eV": {"highest filled": -10.071, "lowest empty": -1.355}, "ωB97M-V_dipole_D": 9.4, "ωB97M-V_SMD_solvation_energy_kJ_per_mol": -371.8, "B3LYP-D4_zero_point_energy_kJ_per_mol": 307.5, "symmetry_number": 3, "searched": {"relaxations by the learned potential": 660, "constitutions ranked by DFT": 28, "forms that DFT began to relax": 18}, "other_forms": [{"form": "[Ru(OH)₃(H₂O)₂]⁺", "spin": "singlet", "shape": "trigonal bipyramidal", "donors": {"OH": 3, "H₂O": 2}, "free_energy_above_it_with_no_outer_waters_kJ_per_mol": {"ωB97M-V": -13.7, "PBE0-D3(BJ)": -8.5, "r²SCAN-D4": 5.4, "LC-ωPBE-D3(BJ)": -4.1}}, {"form": "[Ru(OH)₃(H₂O)₃]⁺", "spin": "singlet", "shape": "octahedral", "donors": {"OH": 3, "H₂O": 3}, "free_energy_above_it_with_no_outer_waters_kJ_per_mol": {"ωB97M-V": 4.5, "PBE0-D3(BJ)": 15.7, "r²SCAN-D4": 16.8, "LC-ωPBE-D3(BJ)": 20.7}}], "B3LYP-D4_harmonic_wavenumbers_cm⁻¹": "114 119 139 141 158 161 178 186 204 233 239 259 285 347 364 370 377 391 505 526 554 594 620 655 726 734 764 883 984 1082 1585 1589 1621 3708 3713 3718 3721 3738 3750 3788 3794 3795", "B3LYP-D4_atoms_Å": "Ru 0.000 0.000 0.000; O 0.449 -1.763 1.149; O -0.539 -1.353 -1.556; O 1.850 0.041 -0.515; O -0.598 1.377 -1.137; O 0.441 1.139 1.457; O -1.947 -0.217 0.851; H -0.158 -1.915 1.895; H -1.272 -1.962 -1.358; H 0.178 -1.899 -1.925; H -2.678 -0.333 0.219; H -2.211 0.508 1.444; H 1.347 -1.771 1.524; H 2.012 -0.502 -1.304; H -0.363 2.262 -0.807; H 1.378 1.401 1.398", "forms_compared_with_outer_waters": {"about": "Each is from its own search, and as DFT left it. Their free energies are by ωB97M-V and the learned potential's vibrations, and are unsure by about 10 kJ/mol. ", "forms": [{"form": "[Ru(OH)₃(H₂O)₃]⁺", "spin": "triplet", "shape": "octahedral", "donors": {"H₂O": 3, "OH": 3}, "free_energy_kJ_per_mol": 0}, {"form": "[Ru(OH)₃(H₂O)₂]⁺", "spin": "singlet", "shape": "trigonal bipyramidal", "donors": {"OH": 3, "H₂O": 2}, "free_energy_kJ_per_mol": 12}]}, "its_clusters_with_outer_waters": [{"hydrogen_bonds_given_to_the_outer_waters": 9, "hydrogen_bonds_taken_from_them": 4, "ωB97M-V_charge_on_them_e": 0.37, "B3LYP-D4_bonds_to_the_centre_Å": {"OH": [1.898, 1.938, 1.948], "H₂O": [2.092, 2.096, 2.102]}, "ωB97M-V_chemical_potential_less_that_with_no_outer_waters_kJ_per_mol": -41.5}, {"hydrogen_bonds_given_to_the_outer_waters": 7, "hydrogen_bonds_taken_from_them": 4, "ωB97M-V_charge_on_them_e": 0.35, "B3LYP-D4_bonds_to_the_centre_Å": {"OH": [1.913, 1.93, 1.956], "H₂O": [2.049, 2.081, 2.092]}, "ωB97M-V_chemical_potential_less_that_with_no_outer_waters_kJ_per_mol": -52.3}], "the_first_cluster's_B3LYP-D4_atoms_Å": "Ru 0.000 0.000 0.000; O 0.237 -1.664 1.245; O -0.269 -1.401 -1.535; O 1.924 0.019 -0.234; O -0.337 1.364 -1.277; O 0.168 1.195 1.529; O -2.064 -0.088 0.385; H -0.502 -1.864 1.888; H -1.073 -1.959 -1.372; H 0.537 -1.977 -1.655; H -2.448 -0.951 0.056; H -2.302 0.064 1.331; H 1.087 -1.630 1.775; H 2.197 -0.637 -0.903; H -0.075 2.258 -0.955; H 1.075 1.183 1.910; O -1.734 -2.166 2.971; H -1.428 -2.573 3.797; H -1.938 -1.226 3.190; O -1.968 0.539 3.017; H -2.448 1.260 3.449; H -1.124 0.919 2.653; O 3.189 2.361 0.143; H 2.766 1.500 -0.115; H 2.442 2.991 0.123; O -2.713 1.178 -2.640; H -2.509 1.492 -3.533; H -1.856 1.234 -2.148; O -4.231 -1.124 -2.673; H -3.696 -0.291 -2.660; H -5.124 -0.853 -2.411; O 2.545 -1.506 2.531; H 2.735 -0.536 2.590; H 2.576 -1.842 3.439; O 0.563 3.564 0.184; H 0.057 4.365 0.387; H 0.320 2.903 0.874; O -3.362 -3.780 1.387; H -4.288 -3.726 1.666; H -2.869 -3.202 2.014; O 2.132 -2.473 -1.701; H 2.579 -2.861 -0.903; H 2.541 -2.882 -2.477; O 3.383 -3.305 0.557; H 3.145 -2.663 1.264; H 3.093 -4.166 0.894; O -2.670 -2.343 -0.820; H -3.038 -2.955 -0.136; H -3.380 -2.069 -1.449; O 2.808 1.208 2.598; H 3.046 1.724 3.382; H 3.113 1.727 1.812"}, {"species": "[Ru(OH)₃(H₂O)₃]", "spin": "doublet", "spins_tried": ["doublet"], "ωB97M-V_⟨S²⟩": 0.753, "coordination_number": 6, "shape": "octahedral", "opposite_each_other": ["H₂O and OH", "H₂O and OH", "H₂O and OH"], "bonds_to_the_centre": [{"donor": "OH", "B3LYP-D4_lengths_Å": [1.953, 1.953, 2.038], "ωB97M-V_bond_orders": [0.66, 0.66, 0.49]}, {"donor": "H₂O", "B3LYP-D4_lengths_Å": [2.167, 2.167, 2.194], "ωB97M-V_bond_orders": [0.24, 0.24, 0.23]}], "ωB97M-V_charges_e": {"Ru": 1.3, "H₂O, on average": 0.15, "OH, on average": -0.58}, "ωB97M-V_spin_on_the_centre": 0.87, "most_positive_proton": {"on": "O", "ωB97M-V_charge_e": 0.436, "B3LYP-D4_bond_length_Å": 0.971}, "ωB97M-V_levels_eV": {"highest filled": -8.108, "lowest empty": 0.448}, "ωB97M-V_dipole_D": 6.77, "ωB97M-V_SMD_solvation_energy_kJ_per_mol": -181.3, "B3LYP-D4_zero_point_energy_kJ_per_mol": 299.2, "symmetry_number": 3, "searched": {"relaxations by the learned potential": 396, "constitutions ranked by DFT": 13, "forms that DFT began to relax": 18}, "B3LYP-D4_harmonic_wavenumbers_cm⁻¹": "10i 66 107 114 136 151 166 172 184 191 212 222 230 310 323 340 344 371 480 487 501 531 542 579 642 646 664 841 905 934 1583 1586 1593 3730 3732 3732 3738 3740 3778 3800 3808 3809", "B3LYP-D4_atoms_Å": "Ru 0.000 0.000 0.000; O -1.678 1.144 0.754; O 0.803 -0.217 2.030; O -0.997 -1.656 0.282; O 1.619 -0.856 -0.679; O 0.940 1.942 -0.203; O -0.761 0.274 -1.870; H 1.806 2.041 0.225; H 0.351 -0.926 2.518; H -1.517 -1.858 -0.512; H -2.024 0.868 1.619; H -0.732 -0.565 -2.354; H 1.565 -0.917 -1.646; H 1.072 2.202 -1.131; H 1.739 -0.480 2.022; H -2.441 1.139 0.150", "its_clusters_with_outer_waters": [{"hydrogen_bonds_given_to_the_outer_waters": 9, "hydrogen_bonds_taken_from_them": 5, "ωB97M-V_charge_on_them_e": -0.01, "B3LYP-D4_bonds_to_the_centre_Å": {"OH": [1.974, 1.992, 2.082], "H₂O": [2.119, 2.128, 2.154]}, "ωB97M-V_chemical_potential_less_that_with_no_outer_waters_kJ_per_mol": -40.0}, {"hydrogen_bonds_given_to_the_outer_waters": 9, "hydrogen_bonds_taken_from_them": 6, "ωB97M-V_charge_on_them_e": -0.06, "B3LYP-D4_bonds_to_the_centre_Å": {"OH": [1.972, 1.992, 2.069], "H₂O": [2.111, 2.129, 2.18]}, "ωB97M-V_chemical_potential_less_that_with_no_outer_waters_kJ_per_mol": -47.2}, {"hydrogen_bonds_given_to_the_outer_waters": 6, "hydrogen_bonds_taken_from_them": 6, "ωB97M-V_charge_on_them_e": -0.12, "B3LYP-D4_bonds_to_the_centre_Å": {"OH": [1.986, 1.992, 2.069], "H₂O": [2.105, 2.113, 2.155]}, "ωB97M-V_chemical_potential_less_that_with_no_outer_waters_kJ_per_mol": -50.3}], "the_first_cluster's_B3LYP-D4_atoms_Å": "Ru 0.000 0.000 0.000; O -1.244 1.557 0.718; O 0.221 -0.626 2.049; O -1.551 -1.237 -0.180; O 1.291 -1.365 -0.608; O 1.614 1.339 0.361; O -0.174 0.681 -1.960; H 2.294 0.907 0.928; H -0.089 -1.554 2.158; H -1.798 -1.418 -1.107; H -1.623 1.360 1.619; H 0.073 -0.066 -2.534; H 1.189 -1.525 -1.563; H 2.022 1.663 -0.483; H 1.179 -0.586 2.287; H -2.039 1.772 0.165; O -2.530 1.003 -2.919; H -1.573 0.947 -2.544; H -2.479 1.537 -3.725; O -3.556 1.958 -0.646; H -3.289 1.696 -1.568; H -3.926 2.851 -0.712; O 0.368 -1.870 -3.360; H -0.616 -1.927 -3.341; H 0.605 -1.766 -4.293; O -3.893 -0.433 0.879; H -4.022 0.400 0.383; H -3.030 -0.771 0.510; O 3.763 -2.719 2.017; H 2.943 -3.117 1.615; H 3.864 -3.154 2.878; O -2.578 0.870 2.951; H -3.128 1.636 3.234; H -3.155 0.348 2.344; O 2.898 -0.170 2.262; H 3.266 0.230 3.064; H 3.305 -1.076 2.194; O -4.047 3.104 3.756; H -4.945 2.892 4.057; H -4.180 3.715 3.014; O 1.565 -3.604 0.725; H 0.722 -3.647 1.216; H 1.460 -2.762 0.181; O -2.343 -1.717 -2.943; H -2.576 -0.766 -3.079; H -3.096 -2.234 -3.264; O -1.047 -3.029 1.686; H -1.833 -3.244 2.208; H -1.361 -2.462 0.920; O 2.029 2.092 -2.169; H 1.837 3.031 -2.305; H 1.134 1.623 -2.193"}], "run_times": ["a search by a learned potential (OrbMol-v2, with a cheap continuum), with single points by B3LYP-D4 in C-PCM water in PySCF, 6 runs (3 to 16 atoms): 18 to 226 s each on 8 vCPUs (AMD EPYC).", "relaxation of the likeliest forms by B3LYP-D4 in C-PCM water, in PySCF, 7 runs (13 to 16 atoms): 221 to 812 s each on 8 vCPUs (AMD EPYC, Intel Xeon).", "a search by a learned potential (OrbMol-v2, with a cheap continuum), with single points and forces by B3LYP-D4 in C-PCM water in PySCF, 3 runs (16 atoms): 123 to 147 s each on 8 vCPUs (AMD EPYC, Intel Xeon).", "relaxation of the likeliest forms by B3LYP-D4 in C-PCM water, in PySCF (3 atoms): 17 s on 4 vCPUs (AMD EPYC).", "vibrations by B3LYP-D4 in C-PCM water, in PySCF, 3 runs (2 to 13 atoms): 5 to 315 s each on 4 vCPUs (AMD EPYC, Intel Xeon).", "def2-TZVPD single points in PySCF, in four functionals in SMD water, and in ωB97M-V also in C-PCM and a vacuum, 16 runs (2 to 16 atoms): 5 to 628 s each on 4 vCPUs (AMD EPYC, Intel Xeon).", "vibrations by B3LYP-D4 in C-PCM water, in PySCF, 4 runs (16 atoms): 224 to 352 s each on 16 vCPUs (AMD EPYC, Intel Xeon).", "a search of outer waters by a learned potential (OrbMol-v2, with a cheap continuum), 7 runs (49 to 52 atoms): 505 to 1,086 s each on 32 vCPUs (AMD EPYC, Intel Xeon).", "relaxation with outer waters by B3LYP-D4 in C-PCM water, in PySCF, 7 runs (49 to 52 atoms): 605 to 2,057 s each on 16 vCPUs (AMD EPYC, Intel Xeon).", "def2-TZVPD single points in PySCF, in three functionals in SMD water, 7 runs (49 to 52 atoms): 1,124 to 1,573 s each on 16 vCPUs (AMD EPYC).", "vibrations with outer waters by B3LYP-D4 in C-PCM water, in PySCF, 15 runs (52 atoms): 1,317 to 2,131 s each on 32 vCPUs (AMD EPYC, Intel Xeon).", "relaxation by B3LYP-D4 in C-PCM water, in PySCF (2 atoms): 17 s on 4 vCPUs (AMD EPYC)."]}